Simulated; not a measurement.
{"material": "amorphous As₂₈In₁₉Te₅₃", "family": "selector and phase-change alloys", "design": {"base": "Te", "second": "In", "second_percent": 19, "third": "As", "third_percent": 28, "fourth": null, "fourth_percent": 0}, "nominal_atomic_percent": {"As": 28.0, "In": 19.0, "Te": 53.0}, "method": "A learned potential (a NEP) cooled 6 melts of about 100 atoms (starting temperature 1200 K) at 0.7 K/ps, under 0.3 GPa, and another, PET-MAD, annealed them. r²SCAN+rVV10 then relaxed each glass's atoms and volume at 0 K. The melts were cooled under a load, which was chosen to bring six trial glasses near their measured densities. So fast a quench leaves more disorder than a real glass has, and the composition may really crystallise or unmix. VASP then calculated the cells in r²SCAN+rVV10 at one k-point, without spin. A cell counts as relaxed if no force is over 0.15 eV/Å. A learned potential proposes how the ions follow a strain or a field, and directions in which it slides are pinned. That can leave one cell's modulus a fifth too high. The moduli are Voigt's averages, an upper bound. Neighbours are counted within 0.4 Å of the sum of their covalent radii but not across four-membered rings, and their means are over the atoms. The mean bond length averages each kind of bond's median. The formation energy is from the elements' crystals and molecules, whose runs had their own cutoff and k-meshes, with no correction. The electrons' responses are plain r²SCAN's. The spectrum is of independent electrons on a finer mesh, with the empty bands raised by HSE06's shift. Tauc's line is fitted where α is 100,000 to 400,000 per cm. The index is at 1550 nm, from that spectrum alone. The index leaves out the defects' absorption, below the Tauc gap or under 0.25 eV in r²SCAN. A nearly gapless cell's index can be a fifth from the others'.", "check_against_measurements": {"summary": "Against measurements on chalcogenide films and glasses, this method's mean error, and its root-mean-square error in a change, were: density 3% low and 4% (32 cases, and 1 with no value); Young's modulus 14% low and 20% (32 cases); index 7% high and 11% (18 cases); dielectric constant κ 4% high and 24% (8 cases, and 2 with no value); Tauc gap 22% low and 29% (27 cases). Over amorphous materials of all sorts, they were 1% high and 2% for 50 bond lengths, and 1% high and 13% for 53 coordination numbers. Between like materials the Tauc gap did no better than predicting no change. There were too few cases to judge dielectric constant κ. No formation energy or thermal conductivity was compared.", "properties": {"density": {"bar": "met", "least_change_taken_as_resolved": "10%"}, "Young's modulus": {"bar": "missed, with an error in a change of 20%, against a bar of 13% and 44% for predicting no change", "least_change_taken_as_resolved": "22%"}, "refractive index": {"bar": "missed, with an error in a change of 11%, against a bar of 3.5% and 22% for predicting no change", "least_change_taken_as_resolved": "13%"}, "mean bond length": {"bar": "missed, with an error in a change of 2.7% among films, against a bar of 2% and 22% for predicting no change", "least_change_taken_as_resolved": "4%"}, "mean coordination number": {"bar": "missed, with an error in a change of 13% (15% among films), against a bar of 10% and 69% for predicting no change", "least_change_taken_as_resolved": "17%"}}, "failed": {"Tauc gap, between like materials": "an error in a change of 29%, against a bar of 9% and 24% for predicting no change"}}, "remarks": ["Tauc's line is fitted to the cells' mean r²SCAN spectrum of independent electrons, raised by that much, where α is 100,000 to 400,000 cm⁻¹."], "density_g_per_cm3": {"mean": 5.485, "standard_error": 0.021, "cells": 6}, "youngs_modulus_gpa": {"mean": 21.883, "standard_error": 0.767, "cells": 5}, "refractive_index": {"mean": 3.885, "standard_error": 0.048, "cells": 4}, "static_dielectric_constant": {"mean": 22.991, "standard_error": 0.92, "cells": 4}, "tauc_gap_ev": {"mean": 0.829, "standard_error": 0.058, "cells": 4}, "mean_coordination": {"mean": 2.96, "standard_error": 0.018, "cells": 6}, "mean_bond_length_angstrom": {"mean": 2.756, "standard_error": 0.003, "cells": 6}, "formation_energy_ev_per_atom": {"mean": -0.081, "standard_error": 0.004, "cells": 6}, "reuss_lower_bound_on_youngs_modulus_gpa": 20.471, "neighbours": {"As": {"As": {"number": 1.619, "median_distance_angstrom": 2.503}, "In": {"number": 0.143, "median_distance_angstrom": 2.716}, "Te": {"number": 1.304, "median_distance_angstrom": 2.651}}, "In": {"As": {"number": 0.211, "median_distance_angstrom": 2.716}, "Te": {"number": 3.991, "median_distance_angstrom": 2.874}}, "Te": {"As": {"number": 0.689, "median_distance_angstrom": 2.651}, "In": {"number": 1.431, "median_distance_angstrom": 2.874}, "Te": {"number": 0.34, "median_distance_angstrom": 2.849}}}, "spectrum": {"note": "Near and below the gap it includes the defect states that so fast a quench leaves.", "photon_energy_ev": [0.3, 0.8, 1.3, 1.8, 2.3, 2.8, 3.3, 3.8], "epsilon_2": [0.0, 0.286, 4.747, 10.077, 12.934, 13.926, 13.87, 12.462]}, "notes_on_the_results": {"remarks": ["Cell 1 gave no elastic constants. They came out unstable, which this method's noise can cause.", "HSE06's highest filled and lowest empty levels at Γ, which may be a defect's, lie 0.91, 0.94, 0.92, 0.87 eV apart in the cells. It puts the six levels on each side of the gap 0.34 eV further apart, on average, than r²SCAN does.", "The cells' own indices are 3.830, 3.788, 3.917, 4.002, and those cells' mean density is 5.467 g/cm³."]}, "run_times": ["melt and quench on a learned NEP in LAMMPS, and an anneal on PET-MAD-S 1.6, 6 runs (98 to 102 atoms): 932 to 1,314 s each on 4 vCPUs (AMD EPYC).", "r²SCAN+rVV10 relaxation in VASP, 6 runs (98 to 102 atoms): 982 to 2,894 s each on 16 vCPUs (AMD EPYC, Intel Xeon).", "r²SCAN response to a field in VASP, 4 runs (98 to 102 atoms): 1,472 to 3,027 s each on 16 vCPUs (AMD EPYC, Intel Xeon).", "r²SCAN+rVV10 force constants in VASP, 4 runs (98 to 102 atoms): 721 to 1,055 s each on 16 vCPUs (AMD EPYC, Intel Xeon).", "r²SCAN+rVV10 elastic constants in VASP, with no result: 1,414 s on 16 vCPUs (AMD EPYC).", "HSE06 levels in VASP, 4 runs (98 to 102 atoms): 153 to 259 s each on 16 vCPUs (AMD EPYC, Intel Xeon).", "r²SCAN optical spectrum in VASP, 4 runs (98 to 102 atoms): 486 to 847 s each on 16 vCPUs (AMD EPYC).", "r²SCAN+rVV10 elastic constants in VASP, 5 runs (98 to 102 atoms): 887 to 1,939 s each on 16 vCPUs (AMD EPYC)."]}